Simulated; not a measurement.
{"formula": "NbPtGe", "space_group": "Pnma", "property": "surface energy and work function", "of": {"face": "(1 0 0)", "termination": "Nb, with Pt at 0.83 Å beneath it as cut"}, "method": {"name": "r²SCAN on a slab", "program": "dft", "known_error": "In our r²SCAN tests, work functions were 0.2 eV too low on average and up to 0.7 (37 faces of 16 crystals), and five elements' mean surface energies within 21% of measurement; compounds' are untested."}, "notes": ["The surface stress is rough: in our test on one face of a metal, it went from 0.8 to 1.9 N/m with the mesh and the thickness.", "The cut breaks 20.3 Nb–Pt (2.99 to 3.06 Å), 13.6 Nb–Ge (2.76 Å), 13.6 Nb–Nb (3.17 to 3.51 Å), 6.8 Pt–Ge (2.56 Å) and 6.8 Pt–Pt (2.98 Å) bonds per nm², for the two new faces together.", "The slab is bare and stoichiometric. A learned potential (PET-OMat) chose its cut and starting positions, from which r²SCAN relaxed it. A reconstruction may have been missed, and no other thickness was tried.", "The values leave out spin–orbit coupling."], "values": {"surface_energy_J_per_m2": 1.93, "work_function_eV": 3.8, "tensile_surface_stress_averaged_over_directions_N_per_m": -3.8, "outer_atoms_move_out_from_slab_middle_A": {"Nb": -0.61}}, "structure": {"cell": {"a": 6.523, "b": 3.905, "c": 7.554}, "sites": [["Nb", "4c", 0.0271, 0.25, 0.1641], ["Pt", "4c", 0.1543, 0.25, 0.5657], ["Ge", "4c", 0.268, 0.25, 0.8735]], "relaxed_in": "r²SCAN", "starting_structure": "a calculated one from the Materials Project", "slab": {"atoms": 24, "thickness_A": 13.0, "surface_cell": {"a": 3.9, "b": 7.55, "gamma": 90.0}}}, "ground_state": {"method": "r²SCAN", "program": "dft", "energy_above_hull_meV_per_atom": 0, "magnetic_order": "none"}, "run_times": {"this_property": ["The learned potential PET-OMat, first guess at the structure, which DFT may not use (12 atoms): 7 s on 4 vCPUs (AMD EPYC).", "The learned potential PET-OMat, screening and relaxations of candidate slabs, 3 runs (at most 112 atoms): from 53 s (1 face) to 2.8 min (13 faces) on 16 vCPUs (AMD EPYC), summing to 5.2 min.", "r²SCAN relaxation in a fixed cell (60 atoms, 20 k-points, cell with vacuum, 10 steps): 7 s on one H100 GPU.", "r²SCAN single point (60 atoms, 48 k-points, cell with vacuum): 68 s on 16 vCPUs (AMD EPYC).", "r²SCAN single point (12 atoms, 1,248 k-points): 2.7 min on 4 vCPUs (Intel Xeon Platinum 8175M).", "r²SCAN relaxation in a fixed cell, 2 runs (24 atoms, cell with vacuum, 7 steps): 40 s (50 k-points) and 52 s (60 k-points) on 16 vCPUs (AMD EPYC).", "r²SCAN single point, 4 runs: from 15 s (12 atoms, 1,120 k-points) to 46 s (24 atoms, 126 k-points, cell with vacuum) on 16 vCPUs (AMD EPYC), summing to 1.9 min.", "Together these used 2.8 vCPU-hours and 7 s of an H100.", "These runs were for 3 cuts of its faces together."]}}